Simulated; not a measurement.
{"fragment": "CH2", "formula": "CH2", "covered_by": "Si*, 12 in the cell, or 7.6 a nm²", "face": "IrSi(011)", "about": "Part of a network of reactions for the thermal atomic layer deposition of IrSi on itself. The slab was cut from the crystal at rev-vdW-DF2's lattice (a = 5.556, b = 3.295, c = 6.265 Å), and is 7.4 Å thick, with its lowest 50% of atoms held and Si outermost. In rev-vdW-DF2 it had the lowest surface energy, by only 1 to 3%, of 38 endings of 9 low-index faces that aren't polar, each in its smallest cell, at chemical potentials midway between those of the film's equilibria with its two neighbouring solids. In rev-vdW-DF2's tests of this slab with Cl, CO and an adatom, a finer k-mesh than the energies' moved an energy of adsorption by up to 0.03 eV (1.6%), and more held layers by 0.07 eV (4.1%), where the percentages are of those energies' mean size.", "method": "Plane-wave PAW DFT in our DFT code. rev-vdW-DF2 made the structures and vibrations, from starts that learned potentials proposed, and r²SCAN+rVV10, optB88-vdW and RPBE are single points on those structures. optB88-vdW is close kin to rev-vdW-DF2, so their agreement shows little. RPBE has no dispersion, so it binds large fragments too weakly, to the slab and to each other. A star marks what is adsorbed. Energies are electronic, with no zero-point energy unless they say so. PET-MAD ran with D3 dispersion. The slab is Ir48Si48, with its lowest 48 atoms held, in a cell of 1.57 nm² by 25 Å, with a dipole correction. Its k-mesh is 2×2 shifted for structures and 2×2 shifted for energies, which are extrapolated from a Gaussian smearing of 0.2 eV. Each energy had a search for lower electronic states. rev-vdW-DF2's also tested for a magnet, and the other methods have spin only where it found one. In a bond or a structure the slab's atoms are marked (s) and the layer's (l), and z is from the slab's highest atom under the layer alone. Atoms count as bonded within 1.22 times the sum of their covalent radii plus 0.1 Å, and hollows of different stacking aren't told apart. Wavenumbers are with the slab held still, so by the reduced mass the stretch of a bond to one of its atoms is too low, by up to about half where that atom is much the lighter. The layer is held still too, so the stretch of a heavy atom's bond to one of its light atoms can be several times too low. The layer serves as the surface. Its atoms stay near their places in the lowest arrangement found in which all touch the slab, and none of the slab's moves by over about 1.8 Å. Each energy is taken against that layer alone. Whatever the equation names is added to the whole layer. Whether such a layer would form, or last at a process's temperature, isn't tested here.", "the_layer_alone_in_rev-vdW-DF2": {"copies_by_their_bonds": {"Si to 2 Ir and 1 Si": 8, "Si to 2 Ir": 4}, "contacts_of_bonding_length_between_copies": {"Si–Si": 12}}, "known_errors": ["Against 9 binding energies of H, O and small molecules on Ru, Rh and Ir, derived from measurements, the mean absolute error was 0.33 eV (29% of the mean size) in rev-vdW-DF2, 0.49 (43%) in r²SCAN+rVV10, 0.33 (29%) in optB88-vdW and 0.29 (25%) in RPBE. In rev-vdW-DF2, all of them were too strong. RPBE's error is mostly that of NH₃ and two alkanes, which it binds too weakly or not at all. In rev-vdW-DF2, 7 differences between them of over 0.2 eV (0.61 on average) were 25% off, and 100% had the right sign. So rev-vdW-DF2 missed our pass mark (0.2 eV and 25%, with differences under 50% off and 85% right in sign). Trends between faces are barely tested. No measured case had a halogen, a precursor or a large ligand, or was on Mo or a compound.", "That check is of clean faces. Among spectators only two values were checked, water's binding among O on Ru and CO's barrier to burning among O on Rh (with 0.44 of a layer, against the measured 0.5), and the mean absolute error was 0.18 eV (20% of the mean size) in rev-vdW-DF2, 0.33 (37%) in r²SCAN+rVV10, 0.18 (21%) in optB88-vdW and 0.27 (30%) in RPBE. These are too few for a pass.", "A lower arrangement may exist. A fragment that is no step's reactant has seldom had such a start.", "Of 161 random states and tops on covered faces, a search twice as long from another seed found one lower by over 0.1 eV for 29 (18%), by 1.12 eV at most, and only a higher one for 25. It found one for 1 of the 2 that had none.", "In 14 random cases with no spin in the narrower cells, VASP's r²SCAN+rVV10 gave the saddles' heights over their two ends within 0.008 eV of this program's on average (1.0% of their mean size), and 0.04 eV at worst."], "search": "The learned potential PET-MAD relaxed 32 starts, and then 16 changes to the lowest. Another learned potential relaxed the lowest again, with more starts. DFT relaxed 3 of the proposed structures.", "reaction": "CH4(g) → CH2* + H2(g)", "its_energy_eV": {"covered": {"rev-vdW-DF2": -0.13, "r²SCAN+rVV10": -0.31, "optB88-vdW": -0.24, "RPBE": 0.16, "range": "0.47 eV, 224% of their mean size (0.18 eV without RPBE)", "signs": "differ, but only by RPBE's"}, "clean": {"rev-vdW-DF2": 0.72, "r²SCAN+rVV10": 0.61, "optB88-vdW": 0.81, "RPBE": 1.16}}, "rise_from_the_clean_face_eV": {"rev-vdW-DF2": -0.85, "r²SCAN+rVV10": -0.91, "optB88-vdW": -1.05, "RPBE": -1.0, "range": "0.20 eV, 21% of their mean size (0.20 eV without RPBE)", "signs": "agree"}, "in_rev-vdW-DF2": {"bonded": "C to 2 Si", "bonded_on_the_clean_face": "C to 1 Ir and 1 Si", "bonds_to_the_slab_Å": {"C1–Si(l)": [1.92, 1.93]}, "own_bonds_Å": {"C1–H2": 1.1, "C1–H3": 1.11}, "bader_charge_e": -1.25, "bader_charges_e": {"C1": -1.32, "H2": 0.04, "H3": 0.04}, "work_function_eV": {"the_layer_alone": 4.72, "with_it": 4.47}, "wavenumbers_cm-1": "176 495 517 617 903 961 1339 2919 2973", "structure_Å": "C1 0.00 0.00 2.06; H2 0.77 -0.52 2.66; H3 -0.69 0.49 2.77; Si(l) 0.73 1.43 0.98; Si(l) -1.03 -1.22 1.00"}, "run_times": ["a search for a fragment's layers with the learned potential PET-MAD (132 atoms): 5,184 s on 16 vCPUs (AMD EPYC).", "anneals by molecular dynamics, and relaxations with a learned potential, and not DFT (108 atoms): 85 s on one shared H100.", "relaxations with a learned potential, and not DFT, 2 runs (108 to 111 atoms): 2 to 14 s each on one shared H100.", "rev-vdW-DF2 relaxation of a slab in our DFT code, 8 runs (108 to 111 atoms): 93 to 343 s each on 16 vCPUs (AMD EPYC, Intel Xeon).", "rev-vdW-DF2 single point on a slab in our DFT code, with a search for lower electronic states, 4 runs (108 to 111 atoms): 108 to 376 s each on 16 vCPUs (AMD EPYC, Intel Xeon).", "a search for a fragment's poses with the learned potential PET-MAD (111 atoms): 156 s on 16 vCPUs (AMD EPYC).", "r²SCAN+rVV10 single point on a slab in our DFT code, with a search for lower electronic states, 2 runs (108 to 111 atoms): 137 to 267 s each on 16 vCPUs (AMD EPYC, Intel Xeon).", "optB88-vdW single point on a slab in our DFT code, with a search for lower electronic states, 2 runs (108 to 111 atoms): 44 to 75 s each on 16 vCPUs (AMD EPYC).", "RPBE single point on a slab in our DFT code, with a search for lower electronic states, 2 runs (108 to 111 atoms): 50 to 56 s each on 16 vCPUs (AMD EPYC, Intel Xeon).", "rev-vdW-DF2 force constants of an adsorbate by finite differences in our DFT code (111 atoms): 416 s on 16 vCPUs (AMD EPYC)."]}